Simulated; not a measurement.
{"material": "amorphous Hf₅₈La₃₀Si₁₂ oxynitride with 42% N", "family": "amorphous high-κ oxides", "design": {"base": "Hf", "second": "La", "second_percent": 30, "third": "Si", "third_percent": 12, "fourth": null, "fourth_percent": 0, "nitrogen": 42}, "nominal_atomic_percent": {"Hf": 22.93, "La": 11.86, "N": 25.39, "O": 35.07, "Si": 4.75}, "method": "One cell of this glass, which learned potentials quenched from the melt and DFT then relaxed. One cell's values scatter about the glass's. Springs kept the hot anions from pairing. So fast a quench leaves more disorder than a real glass has, and the composition may really crystallise or unmix. VASP then calculated the cells in r²SCAN+rVV10 at one k-point, without spin. A cell counts as relaxed if no force is over 0.15 eV/Å. A learned potential proposes how the ions follow a strain or a field, and directions in which it slides are pinned. That can leave one cell's modulus a fifth too high. The moduli are Voigt's averages, an upper bound. Neighbours are counted within 1.32 times the cation's usual distance to its three nearest anions, and their means are over the cations. The mean bond length averages each kind of bond's median. The formation energy is from the elements' crystals and molecules, whose runs had their own cutoff and k-meshes, with no correction. The electrons' responses are plain r²SCAN's. The spectrum is of independent electrons on a finer mesh, with the empty bands raised by HSE06's shift. Tauc's line is fitted where α is 30,000 to 200,000 per cm, and no gap is given where it ends well below the cells' lowest transitions. The index is at 633 nm, from ε∞ in a finite field, with that spectrum's dispersion.", "check_against_measurements": {"summary": "Against measurements on dense films and bulk glasses of oxides and oxynitrides, this method's mean error, and its root-mean-square error in a change, were: density 1% low and 5% (45 cases); Young's modulus 18% low and 21% (29 cases); index 1% high and 3% (34 cases); dielectric constant κ 3% low and 37% (76 cases); Tauc gap 13% low and 23% (31 cases, and 1 with no value). Over amorphous materials of all sorts, they were 1% high and 2% for 50 bond lengths, and 1% high and 13% for 53 coordination numbers. No formation energy or thermal conductivity was compared.", "properties": {"density": {"bar": "met", "least_change_taken_as_resolved": "12%"}, "Young's modulus": {"bar": "missed, with an error in a change of 21% (23% among films), against a bar of 11% and 64% for predicting no change", "least_change_taken_as_resolved": "26%"}, "refractive index": {"bar": "missed, with an error in a change of 4.1% among films, against a bar of 3.5% and 19% for predicting no change", "least_change_taken_as_resolved": "7%"}, "dielectric constant κ": {"bar": "missed, with an error in a change of 37% (45% among films), against a bar of 15% and 90% for predicting no change", "least_change_taken_as_resolved": "57%"}, "Tauc gap": {"bar": "missed, with an error in a change of 23%, against a bar of 9% and 39% for predicting no change", "least_change_taken_as_resolved": "26%"}, "mean bond length": {"bar": "missed, with an error in a change of 2.7% among films, against a bar of 2% and 22% for predicting no change", "least_change_taken_as_resolved": "4%"}, "mean coordination number": {"bar": "missed, with an error in a change of 13% (15% among films), against a bar of 10% and 69% for predicting no change", "least_change_taken_as_resolved": "17%"}}}, "known_limit": "In the comparison with measurements, five of nine films with much La or Zr had a calculated κ of 1.6 to 1.8 times the measured one, though two of LaLuO₃ had a third too little. So a rise in κ that comes from adding either may not be real.", "atoms_in_the_cell": {"Hf": 23, "La": 12, "N": 26, "O": 35, "Si": 5}, "density_g_per_cm3": 7.964, "youngs_modulus_gpa": 98.073, "mean_coordination": 5.725, "mean_bond_length_angstrom": 2.242, "formation_energy_ev_per_atom": -2.747, "bulk_modulus_gpa": 101.764, "shear_modulus_gpa": 36.611, "failures": [], "structure_from_the_learned_potential": {"cubic_cell_side_angstrom": 11.288, "positions_angstrom": {"Hf": [[0.469, 2.731, 4.924], [9.924, 9.704, 1.621], [3.188, 10.287, 10.262], [7.276, 0.185, 3.143], [7.954, 8.176, 10.846], [6.071, 5.063, 11.051], [6.33, 2.763, 1.654], [6.222, 5.394, 3.92], [5.557, 9.946, 1.199], [4.276, 1.423, 3.531], [4.459, 8.034, 3.354], [1.325, 7.918, 5.338], [2.059, 10.868, 5.036], [1.943, 8.004, 8.507], [10.821, 7.156, 11.014], [2.291, 4.926, 9.701], [0.743, 0.846, 2.007], [0.032, 10.707, 10.335], [6.305, 2.692, 8.892], [5.024, 0.902, 6.67], [1.912, 9.262, 2.13], [4.054, 7.401, 0.24], [10.312, 10.987, 4.576]], "La": [[10.522, 3.459, 0.371], [7.429, 8.971, 5.168], [9.967, 9.155, 7.764], [2.156, 5.076, 2.541], [6.632, 6.74, 7.775], [11.012, 5.302, 7.594], [3.322, 2.204, 0.263], [2.019, 1.869, 8.097], [9.753, 6.244, 3.001], [9.237, 1.659, 7.254], [3.738, 4.393, 6.104], [8.244, 0.478, 10.699]], "N": [[2.989, 7.88, 6.754], [3.952, 5.311, 10.945], [5.598, 0.759, 1.909], [8.169, 1.822, 1.95], [5.535, 7.863, 1.508], [1.482, 9.877, 9.079], [10.347, 0.321, 0.711], [5.581, 9.058, 7.662], [3.53, 9.596, 0.89], [6.064, 0.777, 4.822], [0.227, 10.308, 2.895], [2.658, 8.905, 4.006], [10.773, 1.643, 3.453], [3.698, 10.644, 6.314], [10.024, 9.168, 10.534], [6.261, 0.494, 8.316], [2.558, 0.45, 3.142], [1.019, 6.499, 9.724], [7.046, 4.702, 9.086], [2.048, 4.397, 7.766], [0.908, 1.116, 5.981], [0.365, 9.673, 5.563], [5.83, 2.885, 10.949], [8.525, 1.671, 4.605], [9.083, 6.715, 9.729], [8.83, 10.095, 3.428]], "O": [[10.476, 3.512, 6.205], [1.922, 4.039, 4.544], [4.468, 2.639, 7.835], [3.537, 8.233, 9.743], [7.623, 6.748, 3.972], [8.339, 4.664, 0.101], [7.669, 9.958, 0.843], [9.082, 10.681, 6.268], [5.914, 9.759, 3.238], [3.425, 0.882, 9.633], [10.333, 0.399, 8.948], [6.289, 7.04, 10.352], [5.391, 10.191, 10.315], [6.948, 2.617, 6.655], [4.214, 3.041, 2.368], [1.715, 0.081, 0.223], [5.149, 8.297, 5.267], [5.895, 5.38, 5.919], [0.342, 7.463, 7.177], [0.538, 6.555, 4.071], [7.655, 9.565, 9.28], [0.38, 8.407, 1.138], [4.32, 6.013, 3.754], [11.16, 5.563, 1.056], [9.12, 7.659, 1.217], [1.537, 3.167, 10.218], [8.471, 7.704, 6.764], [6.456, 3.332, 4.014], [9.564, 3.944, 2.976], [3.827, 2.127, 5.395], [9.949, 4.197, 9.37], [6.307, 4.826, 1.82], [2.818, 7.254, 1.854], [1.285, 2.862, 1.572], [8.213, 2.174, 9.246]], "Si": [[9.232, 2.359, 3.201], [6.158, 10.163, 8.798], [4.285, 8.996, 6.54], [7.004, 2.213, 5.092], [8.594, 5.048, 9.812]]}}, "structure_relaxed_by_dft": {"cubic_cell_side_angstrom": 11.255, "positions_angstrom": {"Hf": [[0.545, 2.747, 4.841], [9.918, 9.654, 1.602], [3.164, 10.3, 10.212], [7.29, 0.132, 3.096], [7.513, 8.094, 11.13], [5.967, 4.954, 10.979], [6.382, 2.76, 1.638], [6.306, 5.34, 3.898], [5.433, 10.063, 1.194], [4.278, 1.546, 3.564], [4.496, 8.047, 3.299], [1.309, 7.915, 5.405], [2.088, 10.855, 4.976], [1.885, 8.037, 8.524], [10.634, 7.103, 11.016], [2.128, 4.919, 9.686], [0.814, 0.869, 1.952], [0.088, 10.829, 10.297], [6.336, 2.68, 8.826], [5.051, 0.842, 6.661], [1.804, 9.006, 2.117], [4.108, 7.372, 0.139], [10.3, 10.975, 4.565]], "La": [[10.443, 3.368, 0.28], [7.448, 8.889, 5.144], [9.858, 9.168, 7.852], [2.436, 4.888, 2.365], [6.636, 6.736, 7.794], [10.929, 5.393, 7.367], [3.372, 2.23, 0.156], [2.109, 1.892, 7.969], [9.839, 6.247, 2.986], [9.272, 1.666, 7.215], [3.761, 4.482, 6.089], [8.205, 0.481, 10.625]], "N": [[2.991, 7.835, 6.786], [3.823, 5.189, 10.941], [5.552, 0.824, 1.924], [8.181, 1.783, 1.915], [5.702, 7.939, 1.295], [1.512, 9.964, 9.004], [10.372, 0.471, 0.673], [5.596, 9.055, 7.636], [3.466, 9.5, 0.924], [6.05, 0.731, 4.809], [0.295, 10.287, 2.809], [2.641, 8.813, 3.959], [10.781, 1.675, 3.392], [3.683, 10.595, 6.291], [10.31, 9.176, 10.689], [6.34, 0.479, 8.328], [2.577, 0.607, 3.197], [0.944, 6.562, 9.746], [6.996, 4.689, 9.044], [2.039, 4.495, 7.711], [0.878, 1.115, 5.928], [0.38, 9.683, 5.502], [5.815, 2.834, 10.887], [8.53, 1.596, 4.561], [8.835, 6.776, 9.859], [8.834, 10.036, 3.424]], "O": [[10.499, 3.49, 6.13], [2.059, 4.012, 4.444], [4.525, 2.655, 7.814], [3.518, 8.253, 9.697], [7.639, 6.754, 3.915], [8.274, 4.532, 0.076], [7.595, 10.032, 0.916], [9.051, 10.632, 6.239], [5.86, 9.716, 3.208], [3.502, 0.869, 9.504], [10.133, 0.265, 8.889], [5.994, 6.923, 10.254], [5.362, 10.176, 10.315], [6.992, 2.581, 6.616], [4.201, 3.123, 2.319], [1.814, 0.168, 0.172], [5.117, 8.295, 5.233], [5.958, 5.362, 5.893], [0.306, 7.586, 7.244], [0.274, 6.423, 4.591], [7.6, 9.443, 9.413], [0.118, 7.992, 1.605], [4.448, 6.026, 3.701], [11.054, 5.425, 0.991], [8.917, 7.663, 1.25], [1.448, 3.076, 10.06], [8.494, 7.625, 6.773], [6.422, 3.246, 3.976], [9.414, 3.964, 3.064], [3.803, 2.092, 5.489], [9.919, 4.358, 9.25], [6.263, 4.822, 1.776], [2.92, 7.141, 1.821], [1.356, 2.866, 1.487], [8.278, 2.227, 9.229]], "Si": [[9.223, 2.353, 3.181], [6.177, 10.118, 8.811], [4.276, 8.959, 6.54], [7.019, 2.138, 5.063], [8.527, 5.076, 9.793]]}}, "run_times": ["melt and quench on the learned potential PET-MAD-S 1.6 (with VASP's single points, to correct its pressure), 6 runs (96 to 104 atoms): 5,795 to 8,417 s each on 4 vCPUs (AMD EPYC, Intel Xeon).", "r²SCAN+rVV10 relaxation in VASP, 6 runs (96 to 104 atoms): 819 to 3,067 s each on 16 vCPUs (AMD EPYC, Intel Xeon).", "r²SCAN response to a field in VASP, 4 runs (96 to 104 atoms): 1,480 to 3,577 s each on 16 vCPUs (AMD EPYC, Intel Xeon).", "r²SCAN+rVV10 force constants in VASP, 4 runs (96 to 104 atoms): 920 to 1,111 s each on 16 vCPUs (AMD EPYC).", "r²SCAN+rVV10 elastic constants in VASP, 6 runs (96 to 104 atoms): 1,255 to 3,254 s each on 16 vCPUs (AMD EPYC, Intel Xeon).", "HSE06 levels in VASP, 4 runs (96 to 104 atoms): 334 to 510 s each on 16 vCPUs (AMD EPYC, Intel Xeon).", "r²SCAN optical spectrum in VASP, 4 runs (96 to 104 atoms): 819 to 1,227 s each on 16 vCPUs (AMD EPYC, Intel Xeon)."]}